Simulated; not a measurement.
{"formula": "SrBiMnSbO6", "space_group": "Pc", "property": "band gap and magnetic moments under pressure", "method": {"name": "r²SCAN+U (U = 1.7 eV on Mn), from cells of slightly less and more volume with the shape and atoms relaxed, at 0 K", "program": "dft", "known_error": "In our tests of r²SCAN on nine mostly stiff crystals without moments, the gap's dE/d ln V was on average 1.0 eV from the measured one and its dE/dP 7 meV per GPa, though a soft crystal's error per GPa can be many times that, and those tests say nothing of a magnet's slopes."}, "notes": ["The slopes leave out spin–orbit coupling, which can change them.", "The remaining notes are on the crystal's structure and ground state.", "In our tests on oxides, the gap in r²SCAN with a U missed measured ones by 0.5 eV on average, and was about as often too wide as too narrow.", "With spin–orbit coupling a gap in r²SCAN+U is usually too narrow, so it needn't be nearer the real one than the gap without.", "r²SCAN+U can choose the wrong magnetic order, or give one to a crystal that really has none."], "caution": "The crystal's structure or ground state is in some doubt; see the notes after the results.", "structure": {"cell": {"a": 5.585, "b": 5.885, "c": 9.855, "beta": 124.45}, "sites": [["Sr", "2a", 0, 0.2069, 0], ["Bi", "2a", 0.4613, 0.3145, 0.4733], ["Mn", "2a", 0.2394, 0.2383, 0.7476], ["Sb", "2a", 0.7422, 0.2444, 0.2555], ["O", "2a", 0.0011, 0.4873, 0.8103], ["O", "2a", 0.0785, 0.0601, 0.2973], ["O", "2a", 0.4236, 0.43, 0.241], ["O", "2a", 0.5119, 0.0336, 0.7103], ["O", "2a", 0.5696, 0.2939, 0.0176], ["O", "2a", 0.8862, 0.2189, 0.4946]], "relaxed_in": "r²SCAN+U (U = 1.7 eV on Mn)", "starting_structure": "a calculated one from the Alexandria database"}, "values": {"gap_slope_with_pressure_meV_per_GPa": -57.9, "gap_slope_with_log_volume_eV": 6.59, "least_direct_gap_slope_with_log_volume_eV": 6.7, "log_moment_slope_with_log_volume": 0.06, "hydrostatic_bulk_modulus_GPa": 114}, "ground_state": {"method": "r²SCAN+U", "program": "dft", "energy_above_hull_meV_per_atom": 1, "band_gap_eV": 2.94, "band_gap_with_spin_orbit_eV": 2.47, "magnetic_order": "antiferromagnetic"}, "notes_on_the_results": {"notes": ["With 2% less and more volume (steps of 0.02 in ln V), and the shape and atoms relaxed, in the same magnetic order, the pressure changes by +2.41 and −2.14 GPa, which is a bulk modulus of 114 GPa. Each 1% of volume changes a by 0.28%, b by 0.34% and c by 0.39%, and the angles too.", "The r²SCAN+U gap changes by −132 meV when squeezed and by +132 meV when stretched, so dE/d ln V is 6.59 eV and dE/dP is −57.9 meV per GPa.", "The least direct gap changes by −134 meV when squeezed and by +134 meV when stretched, so its dE/d ln V is 6.70 eV and its dE/dP is −58.9 meV per GPa.", "The integral of the spin density's size, which is 0.50 μB per atom, changes by −0.11% when squeezed and by +0.11% when stretched, so d ln m/d ln V is 0.06.", "The remaining notes are on the crystal's structure and ground state.", "The ground state's band edges weren't searched for again with spin–orbit coupling, so its gap with that may be too wide."]}, "run_times": {"this_property": ["r²SCAN+U relaxation in a fixed cell, 9 runs (40 atoms, 75 k-points, spin-polarised): from 99 s (4 steps) to 2.7 min (6 steps) on 16 vCPUs (AMD EPYC), summing to 19 min.", "r²SCAN+U single point with band energies, 3 runs (40 atoms, 75 k-points, bands at 37 k-points, spin-polarised): 50 to 81 s each on 16 vCPUs (AMD EPYC), summing to 3.5 min.", "Together these used 6.0 vCPU-hours."]}}